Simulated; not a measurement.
{"film": "amorphous In₂O₃", "defect": "one N in place of an O", "series": "N atoms in place of O in amorphous In₂O₃, from site to site", "method": "Plane-wave PAW DFT in our DFT code, at the one k-point (¼, ¼, ¼) and at the film's own fixed lattice. r²SCAN found the structures, with the middle of a smooth cutoff at 330 eV in the searches and then at 540 eV. HSE06, DD-PBE0 and HISS are single points at those structures, at 510 eV. DD-PBE0 has 1/ε∞ = 0.243 of exact exchange, by the film's calculated ε∞, and HISS is a double range-separated hybrid. An even number of electrons was relaxed without spin, and then tested for a lower magnetic state in r²SCAN, but not in the hybrids. \"HSE06, relaxed\" is no single point, but has each structure converged again in HSE06. At each charge DFT relaxed starting structures about the site. Where a first round of those gave a form of the wanted sort, with an even number of electrons, a learned potential proposed more. The lowest form of that sort was taken, which needn't be the lowest in the cell. Where hops were searched, it then settled, step by step, into any lower minimum that it reaches with its charge kept, either over less than 0.2 eV or, if that minimum is no hop away, by a way no higher than its lowest hop. The film wasn't annealed about it. At −1 it's the ion N³⁻ at the chosen O's site, or within 2.5 Å of it. At 0 that N has one hole, and at +1 it's bonded to a neighbouring O, wherever the two then lie. A lone N with two holes, or one that is bonded to several O, wasn't searched. A single hole counts as trapped if two atoms have at least 0.45 of its spin in r²SCAN, by Hirshfeld's moments. r²SCAN tends to spread a hole, and to distort the film too little about it. It may find none where a hybrid would, and the hybrids' single points may bind one too weakly. That, or a missed form, would make the correlation energy U too low. A formation energy has the Fermi level at the same method's conduction edge, counts N from ½N₂ and O from ½O₂ at rest, and has Kumagai and Oba's correction for a charge's images. A level (q/q′) is the Fermi level at which those charges' lowest forms tie. Unless they say otherwise, levels are counted from the same method's conduction edge in the perfect cell, with its atoms at rest, so a positive one is in the band. The valence edge is that cell's highest filled level, and a level under it means that the holes would rather be in the band. Two charges' forms may lie at different places, and what is calculated from both then includes the energy of that move. The edges are from a 2×2×2 mesh through Γ. Electrons that spread over more than a quarter of the atoms are the band's, and give no value. Atoms' charges and spins, lengths and harmonic wavenumbers are r²SCAN's, the last with all but the defect's own atoms held. A free energy adds the ideal gases, those atoms' modes and an O₂'s spin states, less the chosen O's three modes for each O of the film that those atoms include or replace, and no other change in the film's vibrations or edges. To see whether the glass itself had relaxed, each of r²SCAN's forms was undone and relaxed, which can miss a gain. A form one hop away wasn't, and may include one. It's the end of a hop that was recorded, and others may end lower. In, Ga and Zn count as bonded to O, F or N within 2.65, 2.35 and 2.5 Å, and to Cl within 0.35 more. Two anions are bonded within 2.1 Å, or 2.3 with Cl. A metal's count of O leaves out an added O₂. Its bond to O is broken or made if it passes that length by 0.15 Å on both sides. Coordinates are in Å from the middle of the defect's anions, or from the O that has most of a lone hole, as are a form's distances to the chosen site and to other forms. The film's change leaves out any atom that is added or taken out, with its bonds.", "film's_making": "The film is modelled by 7 cubic, periodic and stoichiometric cells of 180 atoms, with no surface and no hydrogen of their own. A learned potential cooled each from a melt, at 30 K/ps from 1,900 to 700 K, at no pressure. Most compositions were cooled more slowly, but those like this one then tend to crystallise. 5 more of this film's cells were dropped for beginning to crystallise. r²SCAN relaxed the cells to zero pressure, though a cube keeps a shear stress of about 1 GPa, and aged them: it put a vacancy (neutral, and +2) or a proton at each O, or a hydride beside each metal atom, relaxed, undid that and relaxed again, and kept any form that was over 0.04 eV lower with no O–O or metal–metal bond. A wider search can still find lower ones. A sputtered or ALD film isn't made so, and its structure may differ.", "known_errors": "At 30 sites of ten such defects in three compositions, r²SCAN's search was repeated with up to twice the starts and other random shakes. Of their 55 forms, 51 kept their energy within 0.05 eV. The other four differed by 0.3 to 0.5 eV (20 to 35% of r²SCAN's mean gap), two each way, so a search can miss a lower form. In cells four times as large, relaxed again in r²SCAN at the lower cutoff and with no new search, 55 formation energies moved by 0.13 eV, and 39 levels by 0.12 (root mean squares; both about 9% of that gap). Those of charged added O, of two holes and of two trapped electrons moved by up to 0.5. At the same structures, 16 r²SCAN levels differed in VASP by 0.04 eV, and 47 formation energies by 0.08 (root mean squares; 3 and 6% of that gap). From each method's conduction edge, 27 two-electron levels of added O, and of N, F or Cl in an O's place, lay on average 0.60 eV higher in r²SCAN than in the RPA with G₀W₀'s edge, and 0.42 higher in HSE06 (20 and 14% of G₀W₀'s gap). DD-PBE0's and HISS's differed from the RPA's by 2 and 4% of it (root mean squares).", "lab_check": "No energy or level of this defect in an amorphous film was compared with a measurement, so those and their trends with composition are unchecked. In crystals, the enthalpies of making Zn₃N₂, GaN and InN from their metals' oxides and N₂, with O₂ given off, were compared with measured ones, at 298 K and with r²SCAN's harmonic modes. HSE06's were 8% too low (0.39 eV for each N; a root mean square), which misses our bar of 0.2 eV, DD-PBE0's 8%, r²SCAN's 6% and HISS's 3%. HSE06's changes between metals were off by 22% of the measured changes, within our bar of 50%. In crystalline ZnO, the (0/−1) level's depth under the conduction edge was compared with a measured optical threshold. HSE06's was 45% too shallow (0.95 eV), which misses our bar of 0.3 eV, r²SCAN's 72%, DD-PBE0's 30% and HISS's 27%, though a threshold can overstate a level's depth. There HSE06 puts most of the neutral form's hole on N, as is observed. The level's change between oxides is unchecked. HSE06's gap of amorphous InGaZnO₄ is 21% under measured ones, and DD-PBE0's and HISS's are 8 to 9% over.", "cell": {"atoms": "In72 O108", "side_Å": 13.45, "film's_density_g/cm³": 6.77}, "site": "cell 6, site 78 (In4), an O that was chosen at random, apart from its cell's others", "that_O_in_the_perfect_film": {"its_metals_(and_how_many_O_each_has)": "In at 2.12 Å (5 O), In at 2.13 Å (5 O), In at 2.26 Å (6 O), In at 2.36 Å (6 O)", "Bader_charge_e": -1.29, "electron's_potential_energy_over_the_mean_at_O_eV": -0.25, "atoms_within_3.5_Å_of_it_xyz": "O 0.00 0.00 0.00; In -1.23 -0.31 -1.70; In -0.36 -0.50 2.04; In 1.86 -0.97 -0.83; In 0.96 2.15 0.03; O 0.70 1.42 2.23; O 0.75 -0.44 -2.65; O 2.69 0.88 0.10; O -0.05 2.37 -1.74; O 0.76 -2.83 -0.73; O 1.57 -1.29 2.32; O -1.81 -2.03 1.65; O -2.40 -1.97 -0.90; O -2.81 1.02 -1.67"}, "cell's_gap_eV": {"r²SCAN": 0.92, "HSE06": 1.88, "DD-PBE0": 2.5, "HISS": 2.83, "HSE06, relaxed": 1.95}, "calculated_static_permittivity_in_the_correction": 15.9, "charges": [{"charge": "+1", "starting_structures": "33", "it_is": "N bonded to an O", "bonds": ["O–N at 1.530 Å"], "its_anions": [{"atom": "O", "its_metals_(and_how_many_O_each_has)": "In at 2.15 Å (6 O), In at 2.36 Å (5 O), In at 2.59 Å (5 O)", "Bader_charge_e": -0.87}, {"atom": "N", "its_metals_(and_how_many_O_each_has)": "In at 2.12 Å (5 O), In at 2.25 Å (4 O), In at 2.25 Å (4 O)", "Bader_charge_e": -0.88}], "from_the_chosen_site_Å": 0.72, "film's_change": {"furthest_move": "O by 1.70 Å", "move_over_0.5_Å": "5 O and 2 In", "bonds_broken": "6 In–O", "bonds_made": "3 In–O"}, "atoms_within_3.5_Å_xyz": "O 0.48 -0.51 0.31; N -0.48 0.51 -0.31; In -1.66 0.39 1.45; In 1.63 -0.96 -1.45; In 0.67 2.38 -0.76; In 2.05 0.75 1.55; In -1.53 -0.12 -2.19; O 2.38 1.10 -0.57; O 0.17 1.35 2.35; O -2.23 -1.78 1.14; O 0.46 -2.84 -1.28; O 0.44 -0.33 -3.14; In -1.44 -3.17 -0.35", "its_own_atoms'_wavenumbers_cm⁻¹": [746, 585, 518, 423, 333, 234], "highest_filled_Kohn–Sham_level,_where_it's_over_the_valence_edge_and_lies_at_the_defect,_from_the_conduction_edge_eV": {"r²SCAN": -0.75, "HSE06": -1.62, "DD-PBE0": -2.25, "HISS": -2.49, "HSE06, relaxed": -1.55}, "formation_energy_eV": {"r²SCAN": 5.09, "HSE06": 5.2, "DD-PBE0": 5.48, "HISS": 6.03, "HSE06, relaxed": 5.19}, "of_which_the_images'_correction_in_r²SCAN_eV": 0.07, "to_add_for_a_free_energy_eV": {"against": "1 bar of N₂ and 0.2 bar of O₂"}}, {"charge": "0", "starting_structures": "7, of which 1 shared their charge with a band, or had no bond to hold it", "its_anions": [{"atom": "N", "its_metals_(and_how_many_O_each_has)": "In at 2.13 Å (4 O), In at 2.13 Å (4 O), In at 2.21 Å (5 O)", "Bader_charge_e": -1.14, "spin": 0.77}], "atoms_with_at_least_0.1_of_the_hole's_spin": [{"atom": "N", "its_metals_(and_how_many_O_each_has)": "In at 2.13 Å (4 O), In at 2.13 Å (4 O), In at 2.21 Å (5 O)", "Bader_charge_e": -1.14, "spin": 0.77, "is_the_defect's_own_atom": true}], "from_the_chosen_site_Å": 0.3, "film's_change": {"furthest_move": "O by 0.50 Å", "bonds_broken": "1 In–O", "bonds_made": "1 In–O"}, "atoms_within_3.5_Å_xyz": "N 0.00 0.00 0.00; In -1.23 -0.03 -1.73; In -0.34 -0.30 2.08; In 1.91 -0.68 -0.88; O 0.76 1.74 2.07; O 0.80 -2.60 -0.72; O 0.79 -0.14 -2.71; In 1.12 2.59 0.03; O 2.75 1.21 0.07; O 1.62 -1.01 2.42; O -2.39 -1.72 -0.91; O -1.87 -1.80 1.71; O 0.00 2.67 -1.68; In -1.08 -3.13 0.15", "formation_energy_eV": {"r²SCAN": 4.83, "HSE06": 4.88, "DD-PBE0": 4.89, "HISS": 5.02}}, {"charge": "−1", "starting_structures": "25", "it_is": "a nitride ion", "its_anions": [{"atom": "N", "its_metals_(and_how_many_O_each_has)": "In at 2.11 Å (4 O), In at 2.11 Å (4 O), In at 2.20 Å (4 O), In at 2.21 Å (5 O)", "Bader_charge_e": -1.51}], "from_the_chosen_site_Å": 0.09, "film's_change": {"furthest_move": "O by 0.33 Å"}, "atoms_within_3.5_Å_xyz": "N 0.00 0.00 0.00; In -1.25 -0.40 -1.65; In -0.41 -0.55 2.00; In 0.89 2.01 -0.06; In 1.79 -1.01 -0.81; O 0.74 -0.54 -2.71; O 2.74 0.88 0.14; O 0.68 1.28 2.54; O -0.07 2.34 -1.86; O 0.74 -2.95 -0.74; O 1.53 -1.41 2.36; O -1.85 -2.16 1.64; O -2.45 -2.10 -0.91; O -2.86 0.93 -1.73; In 2.63 0.51 2.24", "its_own_atoms'_wavenumbers_cm⁻¹": [657, 534, 434], "highest_filled_Kohn–Sham_level,_where_it's_over_the_valence_edge_and_lies_at_the_defect,_from_the_conduction_edge_eV": {"r²SCAN": -0.7, "HSE06": -1.5, "DD-PBE0": -2.12, "HISS": -2.29, "HSE06, relaxed": -1.57}, "formation_energy_eV": {"r²SCAN": 4.47, "HSE06": 4.24, "DD-PBE0": 3.97, "HISS": 4.03, "HSE06, relaxed": 4.19}, "of_which_the_images'_correction_in_r²SCAN_eV": 0.1, "to_add_for_a_free_energy_eV": {"against": "1 bar of N₂ and 0.2 bar of O₂", "100 °C": -0.05}}], "between_the_charges'_forms_in_r²SCAN_Å": {"+1 and 0": 0.7, "+1 and −1": 0.7, "0 and −1": 0.4}, "levels_from_the_conduction_edge_eV": {"(+1/−1)": {"r²SCAN": -0.31, "HSE06": -0.48, "DD-PBE0": -0.76, "HISS": -1.0, "HSE06, relaxed": -0.5}, "(+1/0)": {"r²SCAN": -0.26, "HSE06": -0.32, "DD-PBE0": -0.59, "HISS": -1.01}, "(0/−1)": {"r²SCAN": -0.36, "HSE06": -0.65, "DD-PBE0": -0.92, "HISS": -0.99}}, "those_levels_over_the_valence_edge_eV": {"(+1/−1)": {"r²SCAN": 0.61, "HSE06": 1.39, "DD-PBE0": 1.74, "HISS": 1.83, "HSE06, relaxed": 1.45}, "(+1/0)": {"r²SCAN": 0.65, "HSE06": 1.56, "DD-PBE0": 1.9, "HISS": 1.82}, "(0/−1)": {"r²SCAN": 0.56, "HSE06": 1.23, "DD-PBE0": 1.58, "HISS": 1.84}}, "correlation_energy_U,_the_second_electron's_level_less_the_first's_eV": {"r²SCAN": -0.09, "HSE06": -0.33, "DD-PBE0": -0.32, "HISS": 0.02}, "stablest_of_these_charges_at_the_conduction_edge,_before_any_hop": {"r²SCAN": "−1", "HSE06": "−1", "DD-PBE0": "−1", "HISS": "−1", "HSE06, relaxed": "−1"}, "those_methods_agree_on_it": true, "formation_energy_of_this_site's_bare_vacancy,_before_any_settling_elsewhere,_by_charge_eV": {"+2": {"r²SCAN": 2.83, "HSE06": 2.84, "DD-PBE0": 3.4, "HISS": 3.99, "HSE06, relaxed": 2.88}, "0": {"r²SCAN": 3.56, "HSE06": 3.29, "DD-PBE0": 3.3, "HISS": 3.79, "HSE06, relaxed": 3.28}}, "energy_of_filling_it_from_½N₂,_with_electrons_at_the_conduction_edge_eV": {"from charge 0 to −1": {"r²SCAN": 0.91, "HSE06": 0.94, "DD-PBE0": 0.67, "HISS": 0.25, "HSE06, relaxed": 0.91}, "from charge +2 to −1": {"r²SCAN": 1.64, "HSE06": 1.4, "DD-PBE0": 0.57, "HISS": 0.04, "HSE06, relaxed": 1.32}}, "notes": ["At charge 0, relaxing in HSE06 led to another structure, with a move of 0.7 Å, so that has no value."], "note_on_the_runs": "A run of rough relaxations has up to four, with the time of all and the steps of the longest.", "run_times": ["rough r²SCAN relaxations of a search, in our DFT code, 32 runs (180 atoms): 92 to 1,972 s each on 4 vCPUs (AMD EPYC, Intel Xeon).", "relaxations with a learned potential, and not DFT, 2 runs (180 atoms): 5 to 9 s each on one shared H100.", "r²SCAN relaxation and single point, in our DFT code, 4 runs (180 atoms): 315 to 739 s each on 8 vCPUs (Intel Xeon).", "single points in HSE06, DD-PBE0, HISS, with the search for lower states, in our DFT code, 3 runs (180 atoms): 43 to 127 s each on one H100.", "HSE06 relaxation and single point, in our DFT code, 3 runs (180 atoms): 25 to 60 s each on one H100.", "r²SCAN force constants by finite differences, in our DFT code, 3 runs (180 atoms): 278 to 691 s each on 8 vCPUs (AMD EPYC, Intel Xeon).", "the molecule N₂ in each method, with its modes, in our DFT code (2 atoms): 178 s on 8 vCPUs (Intel Xeon).", "the molecule O₂ in each method, in our DFT code (2 atoms): 53 s on one H200.", "rough r²SCAN relaxations of a search, in our DFT code (180 atoms): 38 s on 8 vCPUs (AMD EPYC).", "r²SCAN relaxation and single point, in our DFT code (180 atoms): 14 s on one H200.", "single points in HSE06, DD-PBE0, HISS, with the search for lower states, in our DFT code (180 atoms): 45 s on one H200.", "HSE06 relaxation and single point, in our DFT code (180 atoms): 21 s on one H200.", "single points in r²SCAN, HSE06, DD-PBE0, HISS, with the search for lower states, in our DFT code (180 atoms): 143 s on one H200.", "single points in HSE06, with the search for lower states, in our DFT code (180 atoms): 47 s on one H200."]}